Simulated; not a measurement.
{"property": "nucleation of a metal on a surface: a small cluster, flat against heaped", "metal": "Ir", "atoms": 2, "substrate": "bare monoclinic WO₃(001)", "series": ["Ir clusters on bare monoclinic WO₃(001), by the number of atoms", "Clusters of 2 atoms on bare monoclinic WO₃(001), by the metal", "Clusters of 2 Ir atoms, by the substrate"], "slab": "The slab was cut from the bulk crystal, with 4 layers of octahedra, of which the lowest 2 are held. Half of the outer W keep their upright O. Its back is bare and relaxed. Its cell has 128 atoms. The crystal's relaxed lattice is up to 2.5% from the measured one (Acta Cryst. B 25, 1420), and the slab's W planes lie 3 to 4% further apart than in that relaxed crystal. A metal can give electrons to this oxide's low empty band. Its energies would then depend more on the cell, the k-mesh and any self-trapping, which weren't tested here.", "method": "Plane-wave PAW DFT, with a dipole correction, a 2×2 k-mesh and 0.03 eV of Gaussian smearing, from which the energies are extrapolated to none. r²SCAN+rVV10 (cutoff 570 eV) chose the structures. PBEsol (510 eV) and rev-vdW-DF2 (510 eV) relaxed those again wherever they give a value, with no wider search. All are on r²SCAN+rVV10's lattice. HSE06+D3(BJ) (510 eV) gives single points on r²SCAN+rVV10's structures. In the DFT code each final energy had a search for lower electronic states with collinear spins, which doesn't try every magnetic order. There is no spin–orbit, zero-point or thermal term, and no vibrations were calculated. The free atom is in each method's lowest state, which needn't be the real atom's.", "search": "The learned potentials PET-MAD-S v1.6.0 and PET-OMat-S v1.0.0 (with D3) and a third one relaxed 406 random, grown and altered starts, some of them as deep as the lone adatom, and any that split or came within 4.3 Å of its periodic image was dropped. r²SCAN+rVV10 at 450 eV on a 1×1 k-mesh shifted off Γ began to relax 23 of their low structures, and went on with 11, of which 4 had the full settings. A potential also chose some of the relaxations' steps, but every structure here ends on DFT's own forces (at most 0.06 eV/Å, or 0.08 in the other relaxed methods).", "definitions": "A cluster is heaped if an atom sits on top of others, or stands over 1.2 Å above one and clearly further from the slab, so an upright one counts. Any other is called flat, and can be tilted, puckered or even three-dimensional. Either may be a saddle. One under which a bond of the slab has parted counts apart, as reacted. Reactions, alloying and defects weren't searched for. But for their difference, the energies are of the lower of flat and heaped, and a positive binding is a gain.", "known_errors": "This method missed our own marks against measurements. In r²SCAN+rVV10, dimers' binding on metals had a median error of 47% (0.09 eV; always guessing the measured median gives 34%), too strong in 6 of 14, with the right sign in 10 of 11 changes over 0.1 eV. Lone atoms' binding, nearly all on metals, had a median error of 26% (0.53 eV; always guessing the measured median gives 15%), too strong in 21 of 26, with the right sign in 48 of 62 changes over 0.1 eV. Whether the flat cluster of six is the lower gave the observed wetting in 50 of 59 pairs, and wrongly said 'wets' in 9 and 'does not wet' in 0, while guessing that metals alone are wetted gets 50. No nitride, silica or passivated face was among these. A search of twice the effort from another seed, on 25 random pairs of this sort, ended over 0.1 eV lower for 8 of 129 structures and as much higher for 1 (by at most 1.2 eV, or 11% of that one's binding against free atoms). It found 6 forms that the first hadn't, and missed 3. With a denser mesh (and a metal one layer thicker) or a wider sheet, the binding per atom of 12 clusters of four against free atoms moved by at most 0.09 eV (2%). Heaped less flat moved by at most 0.11 eV (10% of its mean size), but for one case whose new search missed the lowest heap, by 2.0 eV.", "doubts": ["Some of these results are doubtful; see the notes after them."], "energies_eV": {"heaped less flat, for the whole cluster (positive if flat is lower)": {"r²SCAN+rVV10": 0.5, "PBEsol": 0.65, "rev-vdW-DF2": 0.53, "HSE06+D3(BJ)": 0.38}, "binding per atom, against lone adatoms": {"r²SCAN+rVV10": 0.34, "PBEsol": 0.32, "rev-vdW-DF2": 0.35, "HSE06+D3(BJ)": 0.35}, "binding of the last atom, against a lone adatom": {"r²SCAN+rVV10": 0.68, "PBEsol": 0.64, "rev-vdW-DF2": 0.7, "HSE06+D3(BJ)": 0.7}, "energy per atom over the bulk metal": {"r²SCAN+rVV10": 3.42, "PBEsol": 3.31, "rev-vdW-DF2": 3.32}, "binding per atom, against free atoms": {"r²SCAN+rVV10": 4.16, "PBEsol": 5.07, "rev-vdW-DF2": 4.39, "HSE06+D3(BJ)": 3.35}}, "agreement_on_the_sign": {"heaped less flat, for the whole cluster (positive if flat is lower)": "all 4 methods agree", "binding per atom, against lone adatoms": "all 4 methods agree"}, "structures_in_r²SCAN+rVV10": {"surface_cell_ang": [[10.42, 0.0], [-0.04, 10.42]], "flat": {"shape": "a line", "raised_atoms": 0, "distances_between_neighbours_ang": [2.49], "each_atom's_nearest_in_the_slab_ang": ["O 2.00, O 2.00, O 2.26", "O 1.99, O 2.02, O 2.19"], "heights_over_the_clean_slab's_highest_atom_but_H_ang": [-0.89, -0.38], "largest_move_of_a_slab_atom_but_H_ang": 1.16, "bader_charge_e": 1.15, "atoms'_Hirshfeld_moments_muB": [0.1, 0.8], "moment_of_the_cell_muB": 1.0, "work_function_eV": 5.82, "binding_within_the_cluster_lifted_off_and_frozen_eV": 3.54, "binding_of_that_frozen_cluster_to_the_slab_eV": 4.78, "distance_to_its_periodic_image_ang": 8.6, "atoms_from_its_middle_ang": ["Ir -0.96 -0.75 -0.26", "Ir 0.96 0.75 0.26"], "nearest_slab_atoms_ang": ["O 1.20 2.72 0.12", "O -2.64 -0.01 -1.04", "O 0.85 -1.26 0.43", "O 2.72 0.14 -0.90", "O -2.09 -2.53 -1.07", "W -1.20 1.26 -1.81", "W 1.26 -1.17 -1.52", "O 0.45 0.09 -2.51", "O 0.32 -2.81 -1.80", "W -3.87 -1.55 -0.95", "O 0.04 2.62 -2.12", "O -4.00 -1.73 0.73", "O 2.87 2.55 -1.85"]}, "heaped": {"shape": "a line", "raised_atoms": 1, "distances_between_neighbours_ang": [2.28], "each_atom's_nearest_in_the_slab_ang": ["O 1.97, O 2.04, O 2.06", "O 1.87"], "heights_over_the_clean_slab's_highest_atom_but_H_ang": [-0.57, 1.11], "largest_move_of_a_slab_atom_but_H_ang": 0.42, "bader_charge_e": 1.14, "atoms'_Hirshfeld_moments_muB": [0.7, 1.1], "moment_of_the_cell_muB": 1.2, "work_function_eV": 5.16, "binding_within_the_cluster_lifted_off_and_frozen_eV": 4.0, "binding_of_that_frozen_cluster_to_the_slab_eV": 3.81, "distance_to_its_periodic_image_ang": 9.1, "atoms_from_its_middle_ang": ["Ir 0.73 0.24 -0.84", "Ir -0.73 -0.24 0.84"], "nearest_slab_atoms_ang": ["O -2.04 -0.84 -0.35", "O 2.54 -0.46 -0.53", "O -0.84 0.82 -2.02", "O 1.63 0.58 -2.66", "W 0.45 2.17 -2.72", "W 3.22 -0.63 -2.22", "O -0.64 -1.84 -2.55", "O 1.99 -2.11 -2.59", "W -2.14 -0.69 -2.18"]}}, "states_in_HSE06+D3(BJ)": {"flat": {"moment_of_the_cell_muB": 1.0, "work_function_eV": 5.67}, "heaped": {"moment_of_the_cell_muB": 1.2, "work_function_eV": 5.01}, "clean slab": {"band_edges_from_the_vacuum_on_a_2x2_mesh_through_Gamma_eV": [-9.0, -6.79]}, "D3's_part_of_heaped_less_flat_which_can_jump_with_coordination_eV": 0.09}, "lone_adatom": {"binding_against_the_free_atom_eV": {"r²SCAN+rVV10": 3.82, "PBEsol": 4.75, "rev-vdW-DF2": 4.04, "HSE06+D3(BJ)": 3.0}, "in_r²SCAN+rVV10": {"each_atom's_nearest_in_the_slab_ang": ["O 1.94, O 1.98, O 2.04"], "heights_over_the_clean_slab's_highest_atom_but_H_ang": [-0.78], "largest_move_of_a_slab_atom_but_H_ang": 0.54, "bader_charge_e": 0.69, "atoms'_Hirshfeld_moments_muB": [0.0], "moment_of_the_cell_muB": 0.2, "work_function_eV": 6.05}}, "free_atom's_unpaired_electrons": {"r²SCAN+rVV10": 3.0, "PBEsol": 3.0, "rev-vdW-DF2": 3.0, "HSE06+D3(BJ)": 3.0}, "bulk_metal_cohesive_energy_eV": {"r²SCAN+rVV10": 7.58, "PBEsol": 8.38, "rev-vdW-DF2": 7.71}, "clean_slab_in_r²SCAN+rVV10": {"band_edges_from_the_vacuum_on_a_2x2_mesh_through_Gamma_eV": [-8.25, -6.91]}, "notes_on_the_results": {"doubts": ["The lone adatom lies 0.8 Å below the slab's highest atom but H, and so in the surface or a hollow of it.", "An atom of the flat cluster lies 0.9 Å below the slab's highest atom but H, and so in the surface or a hollow of it.", "The program questioned the state or energy of the lone adatom in HSE06+D3(BJ) (dispersion_reference_change), the flat cluster in HSE06+D3(BJ) (dispersion_reference_change), the heaped cluster in HSE06+D3(BJ) (dispersion_reference_change) and the clean slab in HSE06+D3(BJ) (dispersion_reference_change)."]}, "run_times": ["relaxations with a learned potential, and not DFT, 6 runs (129 to 130 atoms): 1 to 18 s each on one shared H100.", "search for a cluster's structures on the learned potential PET-MAD-S v1.6.0, 2 runs (129 to 130 atoms): 861 to 1,390 s each on 8 vCPUs (AMD EPYC).", "search for a cluster's structures on the learned potential PET-OMat-S v1.0.0, 2 runs (129 to 130 atoms): 506 to 980 s each on 8 vCPUs (Intel Xeon).", "r²SCAN+rVV10 points of a first look at a cluster, in the DFT code, 16 runs (129 to 130 atoms): 264 to 1,154 s each on 8 vCPUs (AMD EPYC, AMD EPYC 9755, Intel Xeon).", "r²SCAN+rVV10 points of a first look at a cluster (first steps chosen on PET-MAD-S v1.6.0, corrected to them), in the DFT code, 7 runs (129 to 130 atoms): 502 to 2,301 s each on 8 vCPUs (AMD EPYC, AMD EPYC 9755, Intel Xeon).", "r²SCAN+rVV10 points of a first look at a cluster (first steps chosen on PET-OMat-S v1.0.0, corrected to them), in the DFT code, 8 runs (129 to 130 atoms): 347 to 1,008 s each on 8 vCPUs (AMD EPYC, AMD EPYC 9755, Intel Xeon).", "r²SCAN+rVV10 points that relax a cluster, in the DFT code, 7 runs (129 to 130 atoms): 386 to 1,406 s each on 8 vCPUs (AMD EPYC, AMD EPYC 9755, Intel Xeon).", "r²SCAN+rVV10 points that relax a cluster (first steps chosen on PET-MAD-S v1.6.0, corrected to them), in the DFT code, 5 runs (129 to 130 atoms): 522 to 1,522 s each on 8 vCPUs (AMD EPYC, AMD EPYC 9755).", "r²SCAN+rVV10 points that relax a cluster (first steps chosen on PET-OMat-S v1.0.0, corrected to them), in the DFT code, 3 runs (129 to 130 atoms): 1,173 to 3,103 s each on 8 vCPUs (AMD EPYC, AMD EPYC 9755).", "r²SCAN+rVV10 points that relax a cluster, with the search for lower states, in the DFT code, 4 runs (129 to 130 atoms): 1,861 to 5,511 s each on 16 vCPUs (AMD EPYC, Intel Xeon).", "r²SCAN+rVV10 points that relax a cluster, with the search for lower states (first steps chosen on PET-MAD-S v1.6.0, corrected to them), in the DFT code, 3 runs (129 to 130 atoms): 2,380 to 2,769 s each on 16 vCPUs (Intel Xeon, Intel Xeon 6975P-C).", "search for a cluster's structures at the lone adatom's depth, on the learned potential PET-MAD-S v1.6.0 (130 atoms): 314 s on 16 vCPUs (AMD EPYC).", "search for a cluster's structures at the lone adatom's depth, on the learned potential PET-OMat-S v1.0.0 (130 atoms): 235 s on 16 vCPUs (AMD EPYC).", "PBEsol points that relax a cluster, with the search for lower states (first steps chosen on PET-MAD-S v1.6.0, corrected to them), in the DFT code, 2 runs (130 atoms): 738 to 754 s each on 16 vCPUs (AMD EPYC, Intel Xeon).", "rev-vdW-DF2 points that relax a cluster, with the search for lower states (first steps chosen on PET-MAD-S v1.6.0, corrected to them), in the DFT code, 2 runs (130 atoms): 474 to 1,492 s each on 16 vCPUs (AMD EPYC, Intel Xeon).", "HSE06+D3(BJ) single point of a cluster on its slab, with the search for lower states, in the DFT code, 3 runs (129 to 130 atoms): 117 to 170 s each on one H100.", "r²SCAN+rVV10 single points of a cluster lifted off its slab, with the search for lower states, in the DFT code, 2 runs (2 atoms): 583 to 880 s each on 8 vCPUs (Intel Xeon).", "r²SCAN+rVV10 relaxation of a clean slab (128 atoms): 417 s on 16 vCPUs (AMD EPYC).", "test of whether clusters break a slab's bonds, on the learned potential PET-MAD-S v1.6.0 (132 atoms): 382 s on 4 vCPUs (AMD EPYC).", "test of whether clusters break a slab's bonds, on the learned potential PET-OMat-S v1.0.0 (132 atoms): 372 s on 4 vCPUs (AMD EPYC).", "drawing of a cluster's random starts, 14 runs (129 to 134 atoms): 3 to 4 s each on 4 vCPUs (AMD EPYC).", "PBEsol relaxation of a clean slab, 2 runs (128 atoms): 97 to 376 s each on 16 vCPUs (AMD EPYC).", "PBEsol points that relax a cluster, with the search for lower states, in the DFT code (129 atoms): 641 s on 16 vCPUs (Intel Xeon).", "rev-vdW-DF2 relaxation of a clean slab, 2 runs (128 atoms): 125 to 245 s each on 16 vCPUs (AMD EPYC, Intel Xeon 6975P-C).", "rev-vdW-DF2 points that relax a cluster, with the search for lower states, in the DFT code (129 atoms): 495 s on 16 vCPUs (AMD EPYC).", "r²SCAN+rVV10 single point of a clean slab, with the search for lower states, in the DFT code (128 atoms): 325 s on 16 vCPUs (Intel Xeon).", "r²SCAN+rVV10 states of a free atom in the DFT code (1 atoms): 242 s on 8 vCPUs (AMD EPYC).", "r²SCAN+rVV10 relaxation of a bulk metal in the DFT code (1 atoms): 12 s on 8 vCPUs (AMD EPYC).", "r²SCAN+rVV10 single point of a clean slab, for its band edges, in the DFT code (128 atoms): 28 s on 32 vCPUs (Intel Xeon).", "PBEsol single point of a clean slab, with the search for lower states, in the DFT code (128 atoms): 349 s on 16 vCPUs (Intel Xeon).", "PBEsol states of a free atom in the DFT code (1 atoms): 33 s on 8 vCPUs (AMD EPYC).", "PBEsol relaxation of a bulk metal in the DFT code (1 atoms): 8 s on 8 vCPUs (AMD EPYC).", "rev-vdW-DF2 single point of a clean slab, with the search for lower states, in the DFT code (128 atoms): 289 s on 16 vCPUs (AMD EPYC 9755).", "rev-vdW-DF2 states of a free atom in the DFT code (1 atoms): 81 s on 8 vCPUs (AMD EPYC).", "rev-vdW-DF2 relaxation of a bulk metal in the DFT code (1 atoms): 10 s on 8 vCPUs (AMD EPYC).", "HSE06+D3(BJ) single point of a clean slab, with the search for lower states, in the DFT code (128 atoms): 2,137 s on 32 vCPUs (Intel Xeon).", "HSE06+D3(BJ) states of a free atom in the DFT code (1 atoms): 86 s on 8 vCPUs (AMD EPYC).", "HSE06+D3(BJ) single point of a clean slab, for its band edges, in the DFT code (128 atoms): 59 s on 32 vCPUs (AMD EPYC)."]}